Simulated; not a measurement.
{"formula": "V2CoRh", "space_group": "P4/mmm", "property": "Bader charges", "method": {"name": "r²SCAN, with Bader's analysis of the density", "program": "our DFT code", "known_error": "In our tests on over 100 crystals, our DFT code's and VASP's mean charges of an element differed by 0.01 e in the median, and by about 0.3 e at most, in perchlorates, where our DFT code's match a calculation with all the electrons."}, "notes": ["A Bader charge is not an oxidation state: in a salt it's usually smaller, and in an alloy it also counts how the atoms share the space.", "Our own script averages the atoms' charges, and gives any maximum of the density on a bond between two like atoms of a non-metal or metalloid to those atoms.", "Electrons between the atoms, as in an electride, count as an atom's unless the density has a maximum there.", "The remaining notes are on the crystal's structure and ground state.", "r²SCAN puts the magnetic metals Cr, Fe and Co too low in energy beside many of their compounds, so one that has been made can seem unstable, most of all where that element is among its competing phases.", "r²SCAN can give a metal moments that are too large, or that the real one lacks, and can choose the wrong order."], "values": {"mean_charges_e": {"V": 0.94, "Co": -0.86, "Rh": -1.02}, "mean_basin_volumes_Å3": {"V": 10.0, "Co": 13.8, "Rh": 16.8}}, "structure": {"cell": {"a": 2.704, "c": 6.916}, "sites": [["V", "2g", 0, 0, 0.2363], ["Co", "1c", 0.5, 0.5, 0], ["Rh", "1d", 0.5, 0.5, 0.5]], "relaxed_in": "r²SCAN", "starting_structure": "a calculated one from the Alexandria database"}, "ground_state": {"method": "r²SCAN", "program": "our DFT code", "energy_above_hull_meV_per_atom": 79, "magnetic_order": "antiferromagnetic"}, "run_times": {"this_property": ["Our DFT code, r²SCAN single point with Bader charges (8 atoms, 2,016 k-points, spin-polarised): 36 s on 16 vCPUs (Intel Xeon)."]}}